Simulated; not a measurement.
{"formula": "Zr3Pd4Bi2Sb2", "space_group": "I-42m", "property": "orbital make-up of the electronic states", "method": {"name": "r²SCAN, with Löwdin's projections of the states", "program": "our DFT code", "known_error": "In our tests on 61 crystals, our DFT code and VASP agreed within 0.05 eV on a centre and 1 point on a share nine times in ten, but another choice of orbitals often changes a share by 10 to 60% of itself, and typically moves a centre by 0.1 eV, or by 0.3 for an early metal's d and 0.7 for a metal's p."}, "notes": ["Our DFT code projects the states on free atoms' orbitals, made orthogonal by Löwdin's method, and our own script averages over energy, so counts and shares are approximate.", "A shell's centre is the mean energy of the middle 80% of its filled states, over all its element's atoms, and its marks are the means around their 10% and 90% points. Its count includes its share of the bonds, so a formally empty shell has one too.", "Energies are from the valence-band top, and states are counted down to −12 eV, or −17 for Zr 4d, Bi 6s, Bi 6p, Sb 5s and Sb 5p. A shell may have gaps between its marks, so its centre is a mean and needn't be a level. Weight in a distant band can pull a mark far out, and the centre too.", "The shares of the highest filled and the lowest empty state are means over any states that are degenerate with them. Those within 0.3 eV can differ, since a flatter band nearby can outweigh that state.", "The rest of the states lies in shells that aren't named, such as most elements' outer s, or in no orbital, as between the atoms. Most metals' empty p shells aren't projected on, so their neighbours' counts and shares take in part of that weight.", "These states are calculated without spin–orbit coupling, which would split Bi 6p and Sb 5p.", "The remaining notes are on the crystal's structure and ground state.", "Without spin–orbit coupling, the gap in r²SCAN of a compound of Pb, Bi or Po can be far wider than the real one, as it is in PbTe and Bi₂Te₃."], "structure": {"cell": {"a": 6.389, "c": 12.739}, "sites": [["Zr", "2a", 0, 0, 0], ["Zr", "4d", 0, 0.5, 0.25], ["Pd", "8i", 0.2383, 0.2383, 0.1331], ["Bi", "4c", 0, 0.5, 0], ["Sb", "4e", 0, 0, 0.2604]], "relaxed_in": "r²SCAN", "starting_structure": "a calculated one from the Open Quantum Materials Database"}, "values": {"filled_shells": {"Zr 4d": {"electrons_per_atom": 2.9, "centre_eV": -2.43, "lower_mark_eV": -5.8, "upper_mark_eV": -0.5}, "Pd 4d": {"electrons_per_atom": 9.2, "centre_eV": -3.86, "lower_mark_eV": -4.9, "upper_mark_eV": -2.4}, "Bi 6s": {"electrons_per_atom": 1.7, "centre_eV": -11.19, "lower_mark_eV": -11.5, "upper_mark_eV": -7.5}, "Bi 6p": {"electrons_per_atom": 3.6, "centre_eV": -2.61, "lower_mark_eV": -5.0, "upper_mark_eV": -0.7}, "Sb 5s": {"electrons_per_atom": 1.6, "centre_eV": -9.92, "lower_mark_eV": -10.4, "upper_mark_eV": -5.3}, "Sb 5p": {"electrons_per_atom": 3.6, "centre_eV": -3.22, "lower_mark_eV": -5.3, "upper_mark_eV": -0.9}}, "shares_within_0.3_eV_of_the_valence_band_top_percent": {"Zr 4d": 54, "Bi 6p": 30, "Pd 4d": 5, "Sb 5p": 3, "the rest": 7}, "shares_within_0.3_eV_of_the_conduction_band_bottom_percent": {"Zr 4d": 48, "Pd 4d": 21, "Sb 5p": 13, "Bi 6p": 7, "Bi 6s": 3, "Sb 5s": 1, "the rest": 8}, "shares_of_the_highest_filled_state_percent": {"Zr 4d": 45, "Bi 6p": 43, "Pd 4d": 5, "the rest": 6}, "shares_of_the_lowest_empty_state_percent": {"Zr 4d": 39, "Pd 4d": 24, "Sb 5p": 17, "Bi 6s": 7, "Sb 5s": 1, "the rest": 12}}, "ground_state": {"method": "r²SCAN", "program": "our DFT code", "energy_above_hull_meV_per_atom": 0, "magnetic_order": "none"}, "run_times": {"this_property": ["Our DFT code, r²SCAN single point with density of states (11 atoms, 5×5×5 k-mesh, 10×10×10 k-mesh for the density of states): 42 s on 16 vCPUs (AMD EPYC)."]}}